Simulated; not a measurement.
{"formula": "CuGaSeS", "space_group": "I2_12_12_1", "property": "infrared spectrum", "method": {"name": "r²SCAN, from the harmonic vibrations at Γ and the Born charges", "program": "dft", "known_error": "In our tests of r²SCAN on 200 measured infrared and Raman lines of 41 crystals, half of the frequencies were within 1.6% and nine in ten within 7%, soft ones worst, but no intensity was compared with a measurement."}, "notes": ["By symmetry, the optical modes are 4A, seen in Raman spectra alone; and 5B1 + 6B2 + 6B3, seen in both Raman and infrared spectra.", "Only a few kinds of bond are examined in naming a mode's motion, so it may also stretch others.", "The lines are at their harmonic, transverse frequencies. Stability away from Γ wasn't calculated. Intensities are areas, averaged over directions and for a mole of the formula as it's written. A relative one has the largest as 100, and is null where symmetry forbids the line. Brackets give the direction of the field that is absorbed. Only the main shares of the kinetic energy are given.", "The remaining notes are on the crystal's structure and ground state.", "r²SCAN puts Cu's and Ag's filled d levels too high, so such a compound's gap is typically 0.6 to 1.1 eV too narrow, and can close."], "caution": "Some of these results are doubtful; see the notes after them.", "values": {"infrared_active_lines": 17, "strongest_line_cm-1": 333, "its_intensity_km_per_mol": 154, "total_intensity_km_per_mol": 813, "highest_polar_longitudinal_frequency_cm-1": 354, "lines": [{"frequency_cm-1": 68, "symmetry": "B2 (∥ b)", "relative_intensity": 0, "raman_active": true, "kinetic_energy": "Cu 65%, Se 17%"}, {"frequency_cm-1": 79, "symmetry": "B3 (∥ a)", "relative_intensity": 0, "raman_active": true, "kinetic_energy": "Cu 65%"}, {"frequency_cm-1": 90, "symmetry": "B1 (∥ c)", "relative_intensity": 2, "raman_active": true, "kinetic_energy": "Cu 45%, Ga 33%, Se 18%"}, {"frequency_cm-1": 98, "symmetry": "A", "relative_intensity": null, "raman_active": true, "kinetic_energy": "Cu 66%, Ga 16%"}, {"frequency_cm-1": 103, "symmetry": "B2 (∥ b)", "relative_intensity": 0, "raman_active": true, "kinetic_energy": "Ga 42%, Se 32%, Cu 23%"}, {"frequency_cm-1": 114, "symmetry": "B3 (∥ a)", "relative_intensity": 0, "raman_active": true, "kinetic_energy": "Ga 57%, Cu 30%"}, {"frequency_cm-1": 148, "symmetry": "B3 (∥ a)", "relative_intensity": 4, "raman_active": true, "kinetic_energy": "Cu 61%, Ga 20%, Se 18%"}, {"frequency_cm-1": 170, "symmetry": "B2 (∥ b)", "relative_intensity": 0, "raman_active": true, "kinetic_energy": "Cu 52%, Ga 40%"}, {"frequency_cm-1": 177, "symmetry": "A", "relative_intensity": null, "raman_active": true, "kinetic_energy": "Se 42%, Cu 32%, Ga 26%"}, {"frequency_cm-1": 185, "symmetry": "B2 (∥ b)", "relative_intensity": 14, "raman_active": true, "kinetic_energy": "Se 64%, Cu 32%"}, {"frequency_cm-1": 187, "symmetry": "B1 (∥ c)", "relative_intensity": 21, "raman_active": true, "kinetic_energy": "Se 73%, Cu 24%"}, {"frequency_cm-1": 227, "symmetry": "A", "relative_intensity": null, "raman_active": true, "kinetic_energy": "Ga 44%, Se 41%"}, {"frequency_cm-1": 228, "symmetry": "B1 (∥ c)", "relative_intensity": 53, "raman_active": true, "kinetic_energy": "Se 68%, Ga 24%"}, {"frequency_cm-1": 250, "symmetry": "B2 (∥ b)", "relative_intensity": 65, "raman_active": true, "kinetic_energy": "Se 52%, Ga 48%"}, {"frequency_cm-1": 251, "symmetry": "B3 (∥ a)", "relative_intensity": 62, "raman_active": true, "kinetic_energy": "Ga 63%, Se 33%"}, {"frequency_cm-1": 271, "symmetry": "B3 (∥ a)", "relative_intensity": 19, "raman_active": true, "kinetic_energy": "S 76%, Cu 17%", "motion": "stretches Cu–S"}, {"frequency_cm-1": 281, "symmetry": "B1 (∥ c)", "relative_intensity": 20, "raman_active": true, "kinetic_energy": "S 88%", "motion": "stretches Cu–S"}, {"frequency_cm-1": 317, "symmetry": "B2 (∥ b)", "relative_intensity": 67, "raman_active": true, "kinetic_energy": "S 70%, Ga 27%", "motion": "stretches Ga–S"}, {"frequency_cm-1": 323, "symmetry": "A", "relative_intensity": null, "raman_active": true, "kinetic_energy": "S 83%", "motion": "stretches Ga–S and Cu–S"}, {"frequency_cm-1": 329, "symmetry": "B3 (∥ a)", "relative_intensity": 99, "raman_active": true, "kinetic_energy": "S 81%, Ga 18%", "motion": "stretches Ga–S"}, {"frequency_cm-1": 333, "symmetry": "B1 (∥ c)", "relative_intensity": 100, "raman_active": true, "kinetic_energy": "S 87%", "motion": "stretches Ga–S"}]}, "structure": {"cell": {"a": 5.437, "b": 5.477, "c": 10.821}, "sites": [["Cu", "4c", 0, 0.25, 0.1101], ["Ga", "4c", 0, 0.25, 0.6216], ["Se", "4a", 0.7593, 0, 0.25], ["S", "4b", 0.25, 0.9949, 0]], "relaxed_in": "r²SCAN", "starting_structure": "a calculated one from the Materials Project"}, "ground_state": {"method": "r²SCAN", "program": "dft", "energy_above_hull_meV_per_atom": 8, "magnetic_order": "none"}, "notes_on_the_results": {"notes": ["The second strongest line, at 329 cm⁻¹, is 99% as strong as the strongest, so a small error could make them change places.", "The Born charges, as means over directions and each element's atoms, are 0.76 for Cu, 2.72 for Ga, −1.63 for Se and −1.86 for S. A line's dipole needn't follow from the mean Born charges, since their principal values run from −2.46 to −1.06 for Se and from −2.83 to −1.18 for S."]}, "run_times": {"this_property": ["r²SCAN DFPT Γ-point phonons, permittivity and Born charges with their ground state (8 atoms, 128 k-points, 10×10×10 k-mesh for the density and further k-points of its own for the field's response): 81 s on 16 vCPUs (AMD EPYC)."]}}